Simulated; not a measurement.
{"formula": "CsCaInSe3", "space_group": "Cmcm", "property": "Bader charges", "method": {"name": "r²SCAN+rVV10, with Bader's analysis of the density", "program": "our DFT code", "known_error": "In our tests on over 100 crystals, our DFT code's and VASP's mean charges of an element differed by 0.01 e in the median, and by about 0.3 e at most, in perchlorates, where our DFT code's match a calculation with all the electrons."}, "notes": ["A Bader charge is not an oxidation state: in a salt it's usually smaller, and in an alloy it also counts how the atoms share the space.", "Our own script averages the atoms' charges, and gives any maximum of the density on a bond between two like atoms of a non-metal or metalloid to those atoms.", "The remaining notes are on the crystal's structure and ground state.", "The gap in r²SCAN+rVV10 is typically 20 to 30% too narrow, by our tests."], "values": {"mean_charges_e": {"Cs": 0.81, "Ca": 1.5, "In": 1.03, "Se": -1.11}, "mean_basin_volumes_Å3": {"Cs": 39.1, "Ca": 13.8, "In": 20.1, "Se": 40.6}}, "structure": {"cell": {"a": 4.28, "b": 16.006, "c": 11.393}, "sites": [["Cs", "4c", 0, 0.2593, 0.25], ["Ca", "4a", 0, 0, 0], ["In", "4c", 0, 0.544, 0.25], ["Se", "4c", 0, 0.9425, 0.25], ["Se", "8f", 0, 0.3773, 0.5574]], "relaxed_in": "r²SCAN+rVV10", "starting_structure": "a calculated one from the Open Quantum Materials Database"}, "ground_state": {"method": "r²SCAN+rVV10", "program": "our DFT code", "energy_above_hull_meV_per_atom": 48, "magnetic_order": "none"}, "run_times": {"this_property": ["Our DFT code, r²SCAN+rVV10 single point with Bader charges (12 atoms, 120 k-points): 65 s on 4 vCPUs (Intel Xeon)."]}}